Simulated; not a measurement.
{"formula": "CdInAsS", "space_group": "R3m", "property": "point defect", "of": {"defect": "S vacancy"}, "method": {"name": "DD-RSH-CAM supercell at one k-point, with the atoms held where r²SCAN+rVV10 left them after a search in PBEsol, and corrected for its size", "program": "VASP 6.6.1, with our DFT code for the band gap and the permittivities, our DFT code for the step to the valence-band top, and pydefect 0.10.1 for the correction", "known_error": "Seven anion vacancies' levels were 0.2 eV from measured ones on average. Any check of this hybrid's levels against measurement, here or in the notes, used r²SCAN's step from the supercell's highest filled level to the valence-band top. None was repeated with the hybrid's own step, which is used here. That step is calculated in our DFT code, and is taken to be the same in VASP."}, "notes": ["Charges from +2 to −2 were calculated, in a supercell of 48 atoms whose images lie 11.2 Å apart. There, at one mean-value k-point, away from Γ, VASP relaxed 13 defect structures with PBEsol, and then, with r²SCAN+rVV10, the best at each charge that the defect held. A relaxation stops, often at its first step in the second functional, once it is predicted to gain under 4 meV more in the first or 8 meV in the second, and that gain is counted. One that runs out of steps may have up to 50 meV left. The size correction (after Kumagai and Oba) uses a static permittivity of 11.4 to 12.4 by axis."], "caution": "The crystal's structure or ground state is in some doubt; see the notes after the results.", "structure": {"cell": {"a": 4.232, "c": 20.628}, "sites": [["Cd", "3a", 0, 0, 0], ["In", "3a", 0, 0, 0.4981], ["As", "3a", 0, 0, 0.8733], ["S", "3a", 0, 0, 0.3753]], "relaxed_in": "r²SCAN+rVV10", "starting_structure": "a calculated one, made by putting other elements into a structure from the Materials Project or the Crystallography Open Database and relaxing it with the learned potential PET-OMat"}, "values": {"host_band_gap_eV": 1.09, "stable_charges": [2, 0], "transition_levels": [{"charges": "+2/0", "above_valence_band_eV": 0.49, "below_conduction_band_eV": 0.6}]}, "ground_state": {"method": "r²SCAN+rVV10", "program": "our DFT code", "energy_above_hull_meV_per_atom": 20, "magnetic_order": "none"}, "notes_on_the_results": {"notes": ["VASP then ran DD-RSH-CAM on four of the defect's structures and on the perfect cell, with the atoms held. Those are the states that were stable in r²SCAN or might become so, and the hybrid hasn't tested any other charge. The valence-band top is the perfect cell's highest level, moved by DD-RSH-CAM's own step from its k-point to the true top, and the gap of 1.1 eV is DD-RSH-CAM's by our DFT code. The step from the perfect cell's highest filled level to the valence-band top is 0.34 eV, by two DD-RSH-CAM runs in our DFT code on r²SCAN+rVV10's structures: the perfect supercell at its one k-point, and the crystal's own cell on a k-mesh. Having only one k-point shifts that level, usually downwards through the exact exchange, and counting the step from it cancels that error. DD-RSH-CAM's share of exact exchange falls from 100% at short range to 12% at long range, which is the inverse of the crystal's electronic permittivity, and is half way between at 0.4 Å.", "As the Fermi level rises through the gap, the defect's charge goes from +2 to 0. (+2/0) lies 0.49 eV above the valence-band top and 0.60 eV below the conduction-band bottom. It takes more than one electron at once (negative U), and there the charge +1 lies 0.31 eV higher. No negative state was found to be stable in the gap (though the crossing (0/−1) lies only 0.49 eV inside the conduction band).", "Counting from the valence-band top, the study from r²SCAN+rVV10's energies, in HSE06's gap of 0.9 eV, has (+2/0) at 0.25 eV. That puts (+2/0) 0.66 eV below HSE06's conduction-band bottom.", "At a charge of +2, its nearest In (at first 2.53 Å away) moves about 0.45 Å outwards, and its 3 nearest Cd (at first 2.59 Å away) move about 0.6 Å outwards. At a charge of 0, its nearest In (at first 2.53 Å away) moves about 0.75 Å inwards, and its 3 nearest Cd (at first 2.59 Å away) move by up to 0.4 Å outwards and 0.5 Å inwards.", "The remaining notes are on the crystal's structure and ground state.", "At its size, the gap in r²SCAN+rVV10 is typically 20 to 40% too narrow, by our tests, and can be under half the real one."]}, "run_times": {"this_property": ["Our DFT code, r²SCAN DFPT permittivity and Born charges with their ground state (4 atoms, 392 k-points, further k-points of its own for the field's response): 1.8 min on 4 vCPUs (Intel Xeon 6975P-C).", "Our DFT code, RPA@r²SCAN dielectric matrix at one q-point with its ground state (4 atoms, 4 k-points, 957 empty bands, 150 eV screening cutoff): 7 s on 16 vCPUs (AMD EPYC).", "Our DFT code, DD-RSH-CAM single point (4 atoms, 196 k-points): 33 s on 16 vCPUs (Intel Xeon).", "Our DFT code, DD-RSH-CAM's screened stand-in single point with band energies (4 atoms, 196 k-points, bands at 1 k-point): 58 s on 16 vCPUs (AMD EPYC).", "Our DFT code, r²SCAN single point, 2 runs (4 atoms): 3 s (108 k-points) and 4 s (392 k-points) on 4 vCPUs.", "Our DFT code, r²SCAN single point with band energies, 4 runs (4 atoms, 242 k-points): from 5 s (bands at 19 k-points) to 9 s (bands at 150 k-points) on 4 vCPUs (Intel Xeon), summing to 28 s.", "Our DFT code, HSE06 single point with band energies (4 atoms, 196 k-points, bands at 1 k-point): 35 s on 16 vCPUs (AMD EPYC).", "Our DFT code, r²SCAN single point with band energies (4 atoms, 196 k-points, bands at 4 k-points): 7 s on 4 vCPUs (AMD EPYC).", "Our DFT code, r²SCAN DFPT Γ-point phonons, permittivity and Born charges with their ground state (4 atoms, 392 k-points, further k-points of its own for the field's response): 40 s on 16 vCPUs (AMD EPYC).", "pydefect, finite-size charge corrections, 17 runs: 2 to 3 s each on 4 vCPUs (AMD EPYC), summing to 40 s.", "Our DFT code, DD-RSH-CAM single point of the perfect supercell for the step to the valence-band top (48 atoms, 1 k-point): 14 s on 16 vCPUs (Intel Xeon).", "Our DFT code, DD-RSH-CAM single point with band edges for the step to the valence-band top (4 atoms, 196 k-points): 9 s on 16 vCPUs (Intel Xeon).", "Its runs, timed or not, include those on the perfect crystal, and the semilocal search for the defect's structures."]}}